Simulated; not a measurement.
{"formula": "MnAs", "space_group": "P6_3/mmc", "property": "relaxed structure and formation energy", "method": {"name": "r²SCAN", "program": "dft", "known_error": "On magnetic metals in our tests, it missed measured formation enthalpies by 0.08 eV per atom and volumes by 2% on average. Its competing phases and elements may have used any of our builds. Put on one zero, their energies agreed within 0.13 meV per atom in nine of ten, but about one magnetic run in fifty ended in another state."}, "notes": ["A learned potential took the relaxation's first steps, and DFT finished it. No distortion of lower symmetry was looked for, except any that an order of spins or orbitals brings, so the crystal may be unstable against one.", "The hull is built from a list of measured and predicted phases of these elements, in the same method. Most of those were relaxed by a learned potential and then loosely by DFT, which in a few left the potential's cell as it was.", "In our tests the cohesive energies of 22 transition metals missed by 0.4 eV per atom on average, and a compound carries its elements' errors in proportion.", "The states at the Fermi level are averaged over about 0.1 eV.", "The formation energy is relative to antiferromagnetic δ-Mn (lower in r²SCAN than its usual form) and black As (not its usual form).", "r²SCAN can give a metal moments that are too large, or that the real one lacks, and can choose the wrong order.", "r²SCAN's large moments on Mn made several metals' volumes over 5% too large in our tests."], "structure": {"cell": {"a": 3.748, "c": 5.707}, "sites": [["Mn", "2a", 0, 0, 0], ["As", "2c", "1/3", "2/3", 0.25]], "relaxed_in": "r²SCAN", "before_relaxation": {"source": "a measured one from the Crystallography Open Database", "space_group": "P6_3/mmc", "cell": {"a": 3.71, "c": 5.691}, "sites": [["Mn", "2a", 0, 0, 0], ["As", "2c", "1/3", "2/3", 0.25]]}}, "values": {"formation_energy_eV_per_atom": -0.446, "energy_above_hull_meV_per_atom": 0, "cohesive_energy_eV_per_atom": 3.5, "band_gap_eV": 0.0, "states_at_fermi_level_per_eV_per_atom": 0.4, "unenhanced_sommerfeld_coefficient_mJ_per_K2_per_mol_of_atoms": 0.94, "density_g_per_cm3": 6.21, "volume_Å3_per_atom": 17.36, "magnetic_order": "ferromagnetic", "kind_of_order_is_decided_in_this_method": true, "net_moment_μB_per_formula_unit": 3.66, "dimensions_of_bonding": 3, "is_polar": false, "nearest_neighbours_Å": {"Mn–As": 2.59}, "neighbours": {"Mn": "6 As at 2.59 Å and 2 Mn at 2.85 Å [MnAs₆ octahedron]", "As": "6 Mn at 2.59 Å"}, "lowest_mixture_of_other_formulas": [{"formula": "Mn5As4", "space_group": "Cmc2_1", "share_of_atoms": 0.75, "formation_energy_eV_per_atom": -0.415, "structure_is_from": "the Materials Project"}, {"formula": "MnAs2", "space_group": "Pnnm", "share_of_atoms": 0.25, "formation_energy_eV_per_atom": -0.276, "structure_is_by_analogy": true}], "energy_above_that_mixture_meV_per_atom": -66}, "measured": ["Measured at an unlisted temperature: a = 3.710 Å and c = 5.691 Å (Wyckoff, Crystal Structures, volume 1, 1963; COD 9008898). That cell is probably in the old kX units, and so may be 0.2% too short. The relaxed volume is 2.4% larger.", "The measured enthalpy of formation is −0.295 eV per atom, taken here to be of the form with space group P6_3/mmc (quoted by Podloucky and Redinger, Journal of Physics: Condensed Matter, 2019).", "The measured magnetic order is ferromagnetic, by magnetometry, on a single crystal (Zhigadlo, arXiv:1711.02548, 2017).", "The measured net moment is 3.4 μB per formula unit, extrapolated to 0 K, on a single crystal (quoted by White et al., arXiv:2408.07781, 2024).", "The measured ordered moment of its Mn atoms is 3.3 μB, at 4 K, by neutron diffraction (quoted by Saparov et al., arXiv:1205.3947, 2012).", "The measured Curie temperature is 318.5 K, on heating through a first-order transition, by magnetometry, on a single crystal (Zhigadlo, arXiv:1711.02548, 2017).", "The measured direction of the moments is in the basal plane (quoted by Rungger and Sanvito, arXiv:cond-mat/0601574, 2006).", "The measured magnetocrystalline anisotropy constant is −1.2 MJ/m³, at 77 K, on a bulk sample (quoted by Wikberg et al., arXiv:1012.4717, 2010).", "The measured melting point is about 1208 K (quoted by Zhigadlo, arXiv:1711.02548, 2017).", "The measured Sommerfeld coefficient is 7.97 mJ/K² per mole of formula units, below 8 K, from the heat capacity, on a polycrystal (Saparov et al., arXiv:1205.3947, 2012).", "A measured enthalpy of formation is usually for about 298 K, and from the elements in their standard states. It includes zero-point motion and the heat that the compound and its elements take up from 0 K, which a calculated formation energy leaves out.", "A real order can be non-collinear, or repeat over a longer distance than any of the few arrangements that are calculated.", "A measured moment includes the orbital part, which a calculation without spin–orbit coupling leaves out.", "An ordered moment that is measured by neutrons includes the orbital part, and in an antiferromagnet is lowered by zero-point fluctuations of the spins, while a calculated one is the spin within a sphere.", "Measured: band gap 0 eV (metallic, no gap).", "Measured: density 6.17 g/cm³ (powder, 293 K).", "Measured: density 6.2 g/cm³ (hexagonal, X-ray diffraction).", "Measured: density 6.3 g/cm³.", "Measured: formation enthalpy -59 kJ/mol (single crystal, 298.15 K).", "Measured: formation enthalpy -57.7 kJ/mol (NiAs type, 298 K).", "Measured: formation enthalpy -14 kcal/mol (298 K).", "Measured: saturation moment per atom 1.7 μB (hexagonal NiAs-type, single crystal, 0 K, magnetization).", "Measured: saturation moment per atom 1.7 μB (NiAs type, 0 K).", "Measured: saturation moment per atom 1.7 μB (NiAs type, extrapolated to 0 K, magnetization).", "Measured on MnAs (Pnma): volume 16.73 Å³/atom (diffraction)."], "notes_on_the_results": {"notes": ["Through its 6 As, Mn shares faces with 2 Mn, edges with 6 Mn, and corners with 12 Mn (Mn–As–Mn 131°).", "No other structure of this formula was found to lie lower.", "The relaxed crystal is itself among the listed phases, one from the Materials Project, and the Materials Project or the COD lists a sample in its space group."]}, "run_times": {"relaxation_and_ground_state": ["The learned potential PET-OMat, first guess at the structure, which DFT may not use (4 atoms): 8 s on 4 vCPUs (Intel Xeon).", "r²SCAN single point, 11 runs (spin-polarised): from 5 s (4 atoms, 196 k-points) to 19 s (8 atoms, 845 k-points) on 4 vCPUs (AMD EPYC), summing to 99 s.", "r²SCAN single point, 5 runs (spin-polarised): from 8 s (8 atoms, 616 k-points) to 11 s (16 atoms, 252 k-points, light settings) on 16 vCPUs (AMD EPYC), summing to 50 s.", "r²SCAN relaxation (4 atoms, 700 k-points, spin-polarised, 6 steps): 12 s on 4 vCPUs (AMD EPYC).", "r²SCAN relaxation, 5 runs (spin-polarised): from 8 s (8 atoms, 280 k-points, 5 steps) to 15 s (8 atoms, 616 k-points, 5 steps) on 16 vCPUs (AMD EPYC), summing to 56 s.", "r²SCAN single point with band energies (4 atoms, 3,600 k-points, bands at 252 k-points, spin-polarised): 8 s on 16 vCPUs (AMD EPYC).", "Together these used 38 vCPU-minutes."]}}